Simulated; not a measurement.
{"formula": "ZrTi2N4", "space_group": "Cmcm", "property": "vacancy", "of": {"defect": "N vacancy", "site": ["N", "4c", 0, 0.4573, 0.25], "charge": 0}, "method": {"name": "r²SCAN supercell, relaxed in a fixed cell", "program": "dft", "known_error": "In 25 pure metals the vacancy's energy was 0.3 eV from the measured one on average and up to 1.1 eV off; no alloy or metallic compound was checked, and of magnetic compounds only two oxides, whose O vacancies were 0.3 and 0.9 eV too high."}, "notes": ["It is in a supercell of 98 atoms that repeats every 9.8 Å.", "An element's sites are numbered in the order in which the structure lists them."], "caution": "Some of these results are doubtful; see the notes after them.", "structure": {"cell": {"a": 2.979, "b": 9.775, "c": 9.973}, "sites": [["Zr", "4c", 0, 0.1143, 0.25], ["Ti", "8f", 0, 0.3679, 0.0696], ["N", "4a", 0, 0, 0], ["N", "4c", 0, 0.4573, 0.25], ["N", "8f", 0, 0.2681, 0.6177]], "relaxed_in": "r²SCAN", "starting_structure": "a calculated one from the Alexandria database"}, "values": {"formation_energy_with_its_atom_put_in_its_element_eV": 0.9, "the_same_with_no_atom_moved_eV": 2.31, "element_as": "N₂ molecules", "change_of_net_moment_muB": 0.0}, "ground_state": {"method": "r²SCAN", "program": "dft", "energy_above_hull_meV_per_atom": 12, "magnetic_order": "none"}, "notes_on_the_results": {"notes": ["Of the sites that DFT relaxed, the cheapest is N2.", "Relaxing moves the nearest atoms: 2 Ti by 0.29 Å outwards; 2 Zr by 0.17 Å outwards.", "The defect shifts the Fermi level of so small a cell, so the energy can lie 0.5 eV above a lone defect's.", "A learned potential (PET-OMat) gave DFT its first guesses, and found no other low minimum by pushing the atoms around this vacancy. Also relaxed: N3, 0.55 eV higher (its largest move is Ti's 0.25 Å); N1, 0.59 eV higher (its largest move is Ti's 0.19 Å). That comparison is only on the relaxation's coarser k-points.", "The crystal lies above a mixture that has elemental N, so N's chemical potential in it may be above the element's, which would raise the energy by as much.", "The remaining notes are on the crystal's structure and ground state.", "The ground state's bands, in r²SCAN, touch or overlap only slightly, and that functional can close a real gap."]}, "run_times": {"this_property": ["The learned potential PET-OMat, relaxations of a supercell with a vacancy (97 atoms, 3 defect positions): 47 s on 16 vCPUs (AMD EPYC).", "r²SCAN relaxation in a fixed cell, 4 runs (97 atoms, 3×3×3 k-mesh): from 30 s to 2.9 min (both of those: 5 steps) on 16 vCPUs, summing to 7.3 min.", "r²SCAN relaxation in a fixed cell (98 atoms, 3×3×3 k-mesh, 5 steps): 6 s on one H100 GPU.", "r²SCAN single point, 6 runs (97 atoms): from 70 s (3×3×3 k-mesh, spin-polarised) to 3.6 min (144 k-points) on 16 vCPUs, summing to 11 min.", "r²SCAN single point, 2 runs (97 atoms, 3×3×3 k-mesh, spin-polarised): 7 s each on one H100 GPU.", "r²SCAN single point, 4 runs: from 76 s (14 atoms, 189 k-points) to 3.2 min (97 atoms, 3×3×3 k-mesh) on 4 vCPUs, summing to 8.6 min.", "Together these used 5.7 vCPU-hours and 20 s of an H100.", "Its runs, timed or not, include those on the perfect crystal, but not any shared ones behind its element's energy."]}}